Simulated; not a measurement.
{"material": "amorphous Mg₀.₅P₀.₅O₁.₀₇N₀.₄₆ on GaN", "family": "amorphous insulators on GaN and silicon carbide", "design": {"channel": "GaN", "host": "P", "guest": "Mg", "share": 0.5, "nitrogen": 0.3}, "what": "one periodic stack of amorphous Mg₀.₅P₀.₅O₁.₀₇N₀.₄₆ and GaN(0001), with two interfaces", "formula": "Ga120Mg26H18N146O61P26", "method": "Quenched from the melt with the learned potential PET-MAD, and partly relaxed in r²SCAN with the channel's inner planes held. The barriers use this stack's line-up, HSE06 edges for the channel, and dielectric-dependent PBE0 edges for the vibrating glass. The channel is two mirrored halves, whose backs are capped with hydrogen and face each other across a gap.", "check_against_measurements": {"summary": "Barriers for holes were compared with 18 photoemission values from three groups, mostly of simple oxides on GaN. A change of insulator within one group's values was 0.63 eV off, against 1.03 eV for predicting no change, but among the metal oxides alone it was hardly better than predicting no change. Barriers for electrons failed the same check (1.6 eV off, no better than no change), and oxynitrides, the interface's own dipole and the other properties are unchecked.", "properties": {"barrier for holes": {"bar": "missed, with an error in a change of 0.63 eV, where 0.5 was allowed and predicting no change gives 1.03", "least_change_taken_as_resolved": "0.65 eV"}}, "failed": {"barrier for electrons": "an error in a change of 1.63 eV, against a bar of 0.50 and 1.60 for predicting no change"}}, "known_limit": "Against 12 measured cases on GaN and SiC, ten of this method's conduction edges were within about 0.8 eV, as often high as low. MgO's was about 3 eV too low, and that of an oxide of Al and Ti 1.5 eV too high. So a change in the barrier for electrons between insulators was no better than predicting none.", "caveats": ["By our own rule, a cell is partly crystallised if its cations' strongest Bragg peak is over half a perfect crystal's. Glassy ones have 0.15 to 0.4 of it, and some lie between.", "The hybrid's gaps of these glasses can miss those of real films by about 2 eV either way. Silica's is 9.9 eV against a measured 8.9 (Afanas'ev and Stesmans, 2000), and MgO's barriers on GaN are 2.3 eV for holes and 0.1 for electrons, against a measured 1.2 and 2.8 (Supardan and colleagues, 2019)."], "why_null": "On GaN, this method put the conduction edge about 3 eV too low for MgO, and 1.5 eV too high for an oxide of Al and Ti, so it gives no barrier for electrons for insulators like those.", "against_photoemission": "This very pair wasn't compared. In the check's MgO on GaN, the insulator's conduction edge over the channel's valence edge is 2.91 eV below one group's measured value, and the barrier for holes is 1.12 eV above one group's measured value. Nitrogen moves the valence edge, and this design may miss by another amount.", "quench_ps": 13.8, "partly_crystallised": false, "strongest_bragg_peak_of_the_cations": 0.213, "barriers_ev": {"electrons": null, "holes": 1.067}, "r2scan_gap_at_one_k_point_ev": 1.737, "largest_force_left_ev_angstrom": 0.226, "structure_from_learned_potential": {"lattice_angstrom": [[9.567, 5.524, 0.0], [-9.567, 5.524, 0.0], [0.0, 0.0, 48.631]], "sites_fractional": [["Ga", 0.0003, 0.4958, 0.5747], ["Ga", 0.1795, 0.8454, 0.5797], ["Ga", 0.0012, 0.9953, 0.5765], ["Ga", 0.1687, 0.3321, 0.5756], ["Ga", 0.3325, 0.677, 0.5763], ["Ga", 0.3293, 0.1492, 0.5821], ["Ga", 0.4964, 0.4929, 0.5748], ["Ga", 0.6678, 0.8224, 0.5799], ["Ga", 0.5139, 0.9987, 0.5772], ["Ga", 0.6613, 0.3327, 0.578], ["Ga", 0.8391, 0.6654, 0.5738], ["Ga", 0.8352, 0.1656, 0.5739], ["N", 0.1612, 0.6678, 0.5642], ["N", 0.3486, 0.9998, 0.5631], ["N", 0.1696, 0.1646, 0.566], ["N", 0.3309, 0.5042, 0.565], ["N", 0.5076, 0.827, 0.5632], ["N", 0.4909, 0.3229, 0.5637], ["N", 0.6672, 0.6596, 0.5636], ["N", 0.8313, 0.9946, 0.5644], ["N", 0.6724, 0.1722, 0.5638], ["N", 0.8339, 0.4955, 0.5636], ["N", 0.0068, 0.8342, 0.563], ["N", 0.0037, 0.3317, 0.5625], ["Ga", 0.1662, 0.6683, 0.5237], ["Ga", 0.3355, 0.0006, 0.524], ["Ga", 0.1685, 0.1659, 0.5244], ["Ga", 0.3332, 0.5014, 0.5236], ["Ga", 0.5016, 0.833, 0.5236], ["Ga", 0.4981, 0.3302, 0.524], ["Ga", 0.6664, 0.6667, 0.5234], ["Ga", 0.8323, 0.9979, 0.5238], ["Ga", 0.666, 0.1672, 0.5236], ["Ga", 0.8325, 0.4986, 0.5232], ["Ga", 0.0023, 0.834, 0.5233], ["Ga", 0.0005, 0.3331, 0.5225], ["N", 0.0, 0.5, 0.5104], ["N", 0.1667, 0.8333, 0.5104], ["N", 0.0, 0.0, 0.5104], ["N", 0.1667, 0.3333, 0.5104], ["N", 0.3333, 0.6667, 0.5104], ["N", 0.3333, 0.1667, 0.5104], ["N", 0.5, 0.5, 0.5104], ["N", 0.6667, 0.8333, 0.5104], ["N", 0.5, 0.0, 0.5104], ["N", 0.6667, 0.3333, 0.5104], ["N", 0.8333, 0.6667, 0.5104], ["N", 0.8333, 0.1667, 0.5104], ["Ga", 0.0, 0.5, 0.4701], ["Ga", 0.1667, 0.8333, 0.4701], ["Ga", 0.0, 0.0, 0.4701], ["Ga", 0.1667, 0.3333, 0.4701], ["Ga", 0.3333, 0.6667, 0.4701], ["Ga", 0.3333, 0.1667, 0.4701], ["Ga", 0.5, 0.5, 0.4701], ["Ga", 0.6667, 0.8333, 0.4701], ["Ga", 0.5, 0.0, 0.4701], ["Ga", 0.6667, 0.3333, 0.4701], ["Ga", 0.8333, 0.6667, 0.4701], ["Ga", 0.8333, 0.1667, 0.4701], ["N", 0.1667, 0.6667, 0.457], ["N", 0.3333, 1.0, 0.457], ["N", 0.1667, 0.1667, 0.457], ["N", 0.3333, 0.5, 0.457], ["N", 0.5, 0.8333, 0.457], ["N", 0.5, 0.3333, 0.457], ["N", 0.6667, 0.6667, 0.457], ["N", 0.8333, 1.0, 0.457], ["N", 0.6667, 0.1667, 0.457], ["N", 0.8333, 0.5, 0.457], ["N", 0.0, 0.8333, 0.457], ["N", 1.0, 0.3333, 0.457], ["Ga", 0.1667, 0.6667, 0.4167], ["Ga", 0.3333, 1.0, 0.4167], ["Ga", 0.1667, 0.1667, 0.4167], ["Ga", 0.3333, 0.5, 0.4167], ["Ga", 0.5, 0.8333, 0.4167], ["Ga", 0.5, 0.3333, 0.4167], ["Ga", 0.6667, 0.6667, 0.4167], ["Ga", 0.8333, 1.0, 0.4167], ["Ga", 0.6667, 0.1667, 0.4167], ["Ga", 0.8333, 0.5, 0.4167], ["Ga", 0.0, 0.8333, 0.4167], ["Ga", 1.0, 0.3333, 0.4167], ["N", 0.0, 0.5, 0.4036], ["N", 0.1667, 0.8333, 0.4036], ["N", 0.0, 0.0, 0.4036], ["N", 0.1667, 0.3333, 0.4036], ["N", 0.3333, 0.6667, 0.4036], ["N", 0.3333, 0.1667, 0.4036], ["N", 0.5, 0.5, 0.4036], ["N", 0.6667, 0.8333, 0.4036], ["N", 0.5, 0.0, 0.4036], ["N", 0.6667, 0.3333, 0.4036], ["N", 0.8333, 0.6667, 0.4036], ["N", 0.8333, 0.1667, 0.4036], ["Ga", 0.0, 0.5, 0.3633], ["Ga", 0.1667, 0.8333, 0.3633], ["Ga", 0.0, 0.0, 0.3633], ["Ga", 0.1667, 0.3333, 0.3633], ["Ga", 0.3333, 0.6667, 0.3633], ["Ga", 0.3333, 0.1667, 0.3633], ["Ga", 0.5, 0.5, 0.3633], ["Ga", 0.6667, 0.8333, 0.3633], ["Ga", 0.5, 0.0, 0.3633], ["Ga", 0.6667, 0.3333, 0.3633], ["Ga", 0.8333, 0.6667, 0.3633], ["Ga", 0.8333, 0.1667, 0.3633], ["N", 0.1667, 0.6667, 0.3502], ["N", 0.3333, 1.0, 0.3502], ["N", 0.1667, 0.1667, 0.3502], ["N", 0.3333, 0.5, 0.3502], ["N", 0.5, 0.8333, 0.3502], ["N", 0.5, 0.3333, 0.3502], ["N", 0.6667, 0.6667, 0.3502], ["N", 0.8333, 1.0, 0.3502], ["N", 0.6667, 0.1667, 0.3502], ["N", 0.8333, 0.5, 0.3502], ["N", 0.0, 0.8333, 0.3502], ["N", 1.0, 0.3333, 0.3502], ["H", 0.3333, 1.0, 0.3292], ["H", 0.1667, 0.1667, 0.3292], ["H", 0.3333, 0.5, 0.3292], ["H", 0.5, 0.8333, 0.3292], ["H", 0.6667, 0.6667, 0.3292], ["H", 0.6667, 0.1667, 0.3292], ["H", 0.8333, 0.5, 0.3292], ["H", 0.0, 0.8333, 0.3292], ["H", 1.0, 0.3333, 0.3292], ["Ga", 0.9932, 0.4914, 0.9999], ["Ga", 0.1809, 0.8274, 0.0], ["Ga", 0.0056, 0.9927, 0.9998], ["Ga", 0.1624, 0.3345, 0.9995], ["Ga", 0.3312, 0.6856, 0.0001], ["Ga", 0.3307, 0.1675, 0.0042], ["Ga", 0.5001, 0.5037, 0.002], ["Ga", 0.661, 0.826, 0.0016], ["Ga", 0.4795, 0.9796, 0.9993], ["Ga", 0.6666, 0.3265, 0.9982], ["Ga", 0.8359, 0.6657, 0.0007], ["Ga", 0.8263, 0.1583, 0.9963], ["N", 0.1549, 0.6532, 0.0151], ["N", 0.3309, 0.0045, 0.0152], ["N", 0.162, 0.1672, 0.0133], ["N", 0.3312, 0.5063, 0.0113], ["N", 0.5037, 0.8324, 0.0157], ["N", 0.5013, 0.3356, 0.012], ["N", 0.6685, 0.6646, 0.0138], ["N", 0.8349, 0.9934, 0.0101], ["N", 0.6565, 0.1524, 0.0115], ["N", 0.8283, 0.4964, 0.0131], ["N", 0.0085, 0.8295, 0.0126], ["N", 0.9923, 0.3223, 0.0132], ["Ga", 0.1648, 0.6645, 0.0541], ["Ga", 0.3336, 0.9998, 0.0544], ["Ga", 0.1652, 0.167, 0.0538], ["Ga", 0.3322, 0.5015, 0.0527], ["Ga", 0.5002, 0.8336, 0.0546], ["Ga", 0.502, 0.3341, 0.0534], ["Ga", 0.6674, 0.6669, 0.054], ["Ga", 0.8337, 0.0006, 0.0524], ["Ga", 0.6653, 0.1639, 0.0521], ["Ga", 0.8333, 0.4995, 0.0531], ["Ga", 0.0019, 0.8327, 0.0531], ["Ga", 0.9986, 0.3318, 0.0529], ["N", 0.0, 0.5, 0.0666], ["N", 0.1667, 0.8333, 0.0666], ["N", 0.0, 0.0, 0.0666], ["N", 0.1667, 0.3333, 0.0666], ["N", 0.3333, 0.6667, 0.0666], ["N", 0.3333, 0.1667, 0.0666], ["N", 0.5, 0.5, 0.0666], ["N", 0.6667, 0.8333, 0.0666], ["N", 0.5, 0.0, 0.0666], ["N", 0.6667, 0.3333, 0.0666], ["N", 0.8333, 0.6667, 0.0666], ["N", 0.8333, 0.1667, 0.0666], ["Ga", 0.0, 0.5, 0.1068], ["Ga", 0.1667, 0.8333, 0.1068], ["Ga", 0.0, 0.0, 0.1068], ["Ga", 0.1667, 0.3333, 0.1068], ["Ga", 0.3333, 0.6667, 0.1068], ["Ga", 0.3333, 0.1667, 0.1068], ["Ga", 0.5, 0.5, 0.1068], ["Ga", 0.6667, 0.8333, 0.1068], ["Ga", 0.5, 0.0, 0.1068], ["Ga", 0.6667, 0.3333, 0.1068], ["Ga", 0.8333, 0.6667, 0.1068], ["Ga", 0.8333, 0.1667, 0.1068], ["N", 0.1667, 0.6667, 0.12], ["N", 0.3333, 1.0, 0.12], ["N", 0.1667, 0.1667, 0.12], ["N", 0.3333, 0.5, 0.12], ["N", 0.5, 0.8333, 0.12], ["N", 0.5, 0.3333, 0.12], ["N", 0.6667, 0.6667, 0.12], ["N", 0.8333, 1.0, 0.12], ["N", 0.6667, 0.1667, 0.12], ["N", 0.8333, 0.5, 0.12], ["N", 0.0, 0.8333, 0.12], ["N", 1.0, 0.3333, 0.12], ["Ga", 0.1667, 0.6667, 0.1602], ["Ga", 0.3333, 1.0, 0.1602], ["Ga", 0.1667, 0.1667, 0.1602], ["Ga", 0.3333, 0.5, 0.1602], ["Ga", 0.5, 0.8333, 0.1602], ["Ga", 0.5, 0.3333, 0.1602], ["Ga", 0.6667, 0.6667, 0.1602], ["Ga", 0.8333, 1.0, 0.1602], ["Ga", 0.6667, 0.1667, 0.1602], ["Ga", 0.8333, 0.5, 0.1602], ["Ga", 0.0, 0.8333, 0.1602], ["Ga", 1.0, 0.3333, 0.1602], ["N", 0.0, 0.5, 0.1734], ["N", 0.1667, 0.8333, 0.1734], ["N", 0.0, 0.0, 0.1734], ["N", 0.1667, 0.3333, 0.1734], ["N", 0.3333, 0.6667, 0.1734], ["N", 0.3333, 0.1667, 0.1734], ["N", 0.5, 0.5, 0.1734], ["N", 0.6667, 0.8333, 0.1734], ["N", 0.5, 0.0, 0.1734], ["N", 0.6667, 0.3333, 0.1734], ["N", 0.8333, 0.6667, 0.1734], ["N", 0.8333, 0.1667, 0.1734], ["Ga", 0.0, 0.5, 0.2136], ["Ga", 0.1667, 0.8333, 0.2136], ["Ga", 0.0, 0.0, 0.2136], ["Ga", 0.1667, 0.3333, 0.2136], ["Ga", 0.3333, 0.6667, 0.2136], ["Ga", 0.3333, 0.1667, 0.2136], ["Ga", 0.5, 0.5, 0.2136], ["Ga", 0.6667, 0.8333, 0.2136], ["Ga", 0.5, 0.0, 0.2136], ["Ga", 0.6667, 0.3333, 0.2136], ["Ga", 0.8333, 0.6667, 0.2136], ["Ga", 0.8333, 0.1667, 0.2136], ["N", 0.1667, 0.6667, 0.2268], ["N", 0.3333, 1.0, 0.2268], ["N", 0.1667, 0.1667, 0.2268], ["N", 0.3333, 0.5, 0.2268], ["N", 0.5, 0.8333, 0.2268], ["N", 0.5, 0.3333, 0.2268], ["N", 0.6667, 0.6667, 0.2268], ["N", 0.8333, 1.0, 0.2268], ["N", 0.6667, 0.1667, 0.2268], ["N", 0.8333, 0.5, 0.2268], ["N", 0.0, 0.8333, 0.2268], ["N", 1.0, 0.3333, 0.2268], ["H", 0.3333, 1.0, 0.2478], ["H", 0.1667, 0.1667, 0.2478], ["H", 0.3333, 0.5, 0.2478], ["H", 0.5, 0.8333, 0.2478], ["H", 0.6667, 0.6667, 0.2478], ["H", 0.6667, 0.1667, 0.2478], ["H", 0.8333, 0.5, 0.2478], ["H", 0.0, 0.8333, 0.2478], ["H", 1.0, 0.3333, 0.2478], ["P", 0.9539, 0.3344, 0.8974], ["N", 0.8276, 0.3361, 0.9157], ["O", 0.1764, 0.3343, 0.9605], ["O", 0.9641, 0.9642, 0.6145], ["P", 0.8438, 0.5411, 0.7032], ["P", 0.2995, 0.0359, 0.6368], ["O", 0.5924, 0.6798, 0.9188], ["O", 0.689, 0.4738, 0.7169], ["Mg", 0.4937, 0.6129, 0.8257], ["O", 0.8954, 0.8255, 0.9163], ["Mg", 0.7493, 0.5697, 0.8076], ["O", 0.0363, 0.5453, 0.8037], ["Mg", 0.7391, 0.7559, 0.8882], ["O", 0.7015, 0.9399, 0.888], ["O", 0.4651, 0.7723, 0.6487], ["O", 0.1986, 0.7912, 0.8199], ["O", 0.1125, 0.4341, 0.7064], ["N", 0.7689, 0.8727, 0.7126], ["O", 0.8904, 0.8051, 0.6558], ["N", 0.3269, 0.8298, 0.9747], ["Mg", 0.8283, 0.5134, 0.6358], ["P", 0.1968, 0.0708, 0.9444], ["Mg", 0.0516, 0.8509, 0.6788], ["Mg", 0.1598, 0.4887, 0.9437], ["P", 0.4273, 0.8597, 0.63], ["O", 0.9178, 0.5046, 0.7252], ["O", 0.4628, 0.1715, 0.6867], ["N", 0.8374, 0.1765, 0.9563], ["O", 0.2616, 0.9999, 0.9281], ["O", 0.9542, 0.7188, 0.8041], ["O", 0.3101, 0.1741, 0.9647], ["N", 0.6999, 0.3237, 0.9609], ["N", 0.8616, 0.4942, 0.6748], ["N", 0.2636, 0.133, 0.7197], ["N", 0.6576, 0.3778, 0.6151], ["P", 0.3228, 0.1654, 0.6882], ["N", 0.3479, 0.9433, 0.7294], ["O", 0.5361, 0.4384, 0.8194], ["Mg", 0.8213, 0.4801, 0.8736], ["O", 0.5867, 0.7825, 0.9646], ["P", 0.2919, 0.0418, 0.7399], ["O", 0.8788, 0.7076, 0.7053], ["N", 0.2123, 0.9735, 0.6095], ["N", 0.5431, 0.7228, 0.8614], ["O", 0.4608, 0.1706, 0.8213], ["O", 0.8244, 0.0197, 0.6661], ["Mg", 0.3168, 0.1413, 0.8952], ["O", 0.5397, 0.6554, 0.6933], ["N", 0.5993, 0.9269, 0.6968], ["O", 0.3245, 0.3042, 0.6816], ["O", 0.365, 0.609, 0.937], ["P", 0.8099, 0.8555, 0.827], ["O", 0.3638, 0.8187, 0.9022], ["O", 0.9834, 0.4485, 0.6145], ["N", 0.0438, 0.9776, 0.9586], ["O", 0.8669, 0.1846, 0.6135], ["O", 0.3201, 0.4827, 0.7341], ["P", 0.5437, 0.316, 0.8326], ["O", 0.9093, 0.3414, 0.868], ["O", 0.8752, 0.2024, 0.8113], ["P", 0.8575, 0.8169, 0.626], ["N", 0.7332, 0.6812, 0.7491], ["Mg", 0.3655, 0.9676, 0.8325], ["O", 0.8521, 0.8112, 0.8528], ["N", 0.5131, 0.9529, 0.8581], ["O", 0.5457, 0.0726, 0.907], ["P", 0.5274, 0.3787, 0.6285], ["O", 0.1398, 0.7777, 0.7022], ["P", 0.519, 0.6549, 0.9461], ["Mg", 0.6065, 0.2606, 0.9252], ["Mg", 0.4513, 0.9848, 0.6897], ["O", 0.2492, 0.0391, 0.769], ["Mg", 0.238, 0.6547, 0.7859], ["O", 0.9943, 0.3143, 0.6563], ["N", 0.9872, 0.4653, 0.9617], ["O", 0.2724, 0.6781, 0.7238], ["Mg", 0.9313, 0.3544, 0.6917], ["P", 0.6693, 0.5141, 0.7484], ["N", 0.5592, 0.9759, 0.6134], ["P", 0.8424, 0.7937, 0.7286], ["P", 0.5893, 0.7885, 0.7111], ["N", 0.9144, 0.9748, 0.8057], ["O", 0.8738, 0.6925, 0.6124], ["O", 0.4763, 0.2992, 0.8631], ["O", 0.98, 0.8997, 0.7406], ["P", 0.7714, 0.0148, 0.6949], ["O", 0.7033, 0.3717, 0.836], ["O", 0.7061, 0.9909, 0.7827], ["P", 0.8441, 0.3338, 0.9509], ["Mg", 0.0144, 0.1749, 0.9402], ["Mg", 0.972, 0.5404, 0.7633], ["O", 0.1312, 0.3228, 0.6159], ["O", 0.4046, 0.464, 0.8833], ["P", 0.9924, 0.3204, 0.6258], ["Mg", 0.3522, 0.3512, 0.9424], ["Mg", 0.4166, 0.6466, 0.894], ["O", 0.569, 0.4652, 0.6553], ["N", 0.704, 0.7946, 0.6197], ["Mg", 0.9147, 0.3791, 0.8288], ["O", 0.5034, 0.523, 0.9617], ["Mg", 0.2538, 0.8216, 0.9364], ["Mg", 0.2125, 0.2386, 0.6451], ["O", 0.0506, 0.7534, 0.9425], ["O", 0.3077, 0.7527, 0.6101], ["P", 0.2018, 0.5089, 0.7305], ["N", 0.4725, 0.3194, 0.9138], ["O", 0.5292, 0.7589, 0.7393], ["N", 0.3656, 0.9429, 0.6494], ["N", 0.2116, 0.0526, 0.6647], ["Mg", 0.7379, 0.0835, 0.9153], ["O", 0.1821, 0.1644, 0.922], ["O", 0.7514, 0.4815, 0.7703], ["O", 0.6673, 0.5263, 0.8833], ["N", 0.727, 0.9451, 0.8344], ["O", 0.1012, 0.4512, 0.9052], ["P", 0.2071, 0.7763, 0.7297], ["Mg", 0.5547, 0.6506, 0.649], ["N", 0.3805, 0.2164, 0.6258], ["P", 0.9491, 0.8076, 0.9435], ["O", 0.1261, 0.4916, 0.758], ["Mg", 0.0549, 0.871, 0.7762], ["P", 0.8125, 0.048, 0.8057], ["O", 0.5142, 0.4293, 0.7501], ["Mg", 0.7308, 0.9925, 0.6315], ["O", 0.4146, 0.6787, 0.7984], ["N", 0.9739, 0.6051, 0.8503], ["O", 0.3348, 0.0015, 0.8747], ["P", 0.0415, 0.6712, 0.8229], ["P", 0.4406, 0.9596, 0.8862], ["P", 0.616, 0.8865, 0.8604], ["Mg", 0.4413, 0.4535, 0.7116], ["O", 0.9446, 0.192, 0.9035], ["O", 0.4677, 0.4678, 0.6128], ["O", 0.8366, 0.1564, 0.7081], ["O", 0.8304, 0.7251, 0.9643], ["N", 0.1315, 0.7442, 0.7581], ["Mg", 0.584, 0.7861, 0.777], ["O", 0.6969, 0.7198, 0.8107], ["P", 0.511, 0.4172, 0.8878]]}, "structure_after_r2scan": {"lattice_angstrom": [[9.567, 5.524, 0.0], [-9.567, 5.524, 0.0], [0.0, 0.0, 48.631]], "sites_fractional": [["Ga", 0.001, 0.5, 0.5744], ["Ga", 0.1829, 0.8498, 0.5806], ["Ga", 0.003, 0.9987, 0.5767], ["Ga", 0.1684, 0.3357, 0.5751], ["Ga", 0.3317, 0.6822, 0.576], ["Ga", 0.3293, 0.1537, 0.5815], ["Ga", 0.4961, 0.4971, 0.5745], ["Ga", 0.6687, 0.8275, 0.5799], ["Ga", 0.5149, 0.0042, 0.5776], ["Ga", 0.6641, 0.339, 0.5788], ["Ga", 0.839, 0.6682, 0.5745], ["Ga", 0.8365, 0.1699, 0.5739], ["N", 0.1616, 0.6713, 0.5636], ["N", 0.3494, 0.0033, 0.5631], ["N", 0.1696, 0.1684, 0.5654], ["N", 0.3308, 0.5084, 0.5647], ["N", 0.5083, 0.8318, 0.5635], ["N", 0.4925, 0.3272, 0.5638], ["N", 0.6677, 0.664, 0.5637], ["N", 0.8328, 0.9986, 0.5645], ["N", 0.6735, 0.1767, 0.564], ["N", 0.8345, 0.4998, 0.5635], ["N", 0.0075, 0.8367, 0.5635], ["N", 0.0038, 0.3347, 0.562], ["Ga", 0.166, 0.6687, 0.5236], ["Ga", 0.3354, 0.0007, 0.5241], ["Ga", 0.1683, 0.1663, 0.5242], ["Ga", 0.333, 0.5019, 0.5236], ["Ga", 0.5019, 0.8337, 0.5238], ["Ga", 0.4983, 0.3305, 0.5241], ["Ga", 0.6668, 0.6673, 0.5236], ["Ga", 0.8325, 0.9985, 0.5239], ["Ga", 0.666, 0.1679, 0.5238], ["Ga", 0.8325, 0.4992, 0.5234], ["Ga", 0.0025, 0.8341, 0.5237], ["Ga", 0.0005, 0.3335, 0.5224], ["N", 0.0, 0.5, 0.5104], ["N", 0.1667, 0.8333, 0.5104], ["N", 0.0, 0.0, 0.5104], ["N", 0.1667, 0.3333, 0.5104], ["N", 0.3333, 0.6667, 0.5104], ["N", 0.3333, 0.1667, 0.5104], ["N", 0.5, 0.5, 0.5104], ["N", 0.6667, 0.8333, 0.5104], ["N", 0.5, 0.0, 0.5104], ["N", 0.6667, 0.3333, 0.5104], ["N", 0.8333, 0.6667, 0.5104], ["N", 0.8333, 0.1667, 0.5104], ["Ga", 0.0, 0.5, 0.4701], ["Ga", 0.1667, 0.8333, 0.4701], ["Ga", 0.0, 0.0, 0.4701], ["Ga", 0.1667, 0.3333, 0.4701], ["Ga", 0.3333, 0.6667, 0.4701], ["Ga", 0.3333, 0.1667, 0.4701], ["Ga", 0.5, 0.5, 0.4701], ["Ga", 0.6667, 0.8333, 0.4701], ["Ga", 0.5, 0.0, 0.4701], ["Ga", 0.6667, 0.3333, 0.4701], ["Ga", 0.8333, 0.6667, 0.4701], ["Ga", 0.8333, 0.1667, 0.4701], ["N", 0.1667, 0.6667, 0.457], ["N", 0.3333, 1.0, 0.457], ["N", 0.1667, 0.1667, 0.457], ["N", 0.3333, 0.5, 0.457], ["N", 0.5, 0.8333, 0.457], ["N", 0.5, 0.3333, 0.457], ["N", 0.6667, 0.6667, 0.457], ["N", 0.8333, 1.0, 0.457], ["N", 0.6667, 0.1667, 0.457], ["N", 0.8333, 0.5, 0.457], ["N", 0.0, 0.8333, 0.457], ["N", 1.0, 0.3333, 0.457], ["Ga", 0.1667, 0.6667, 0.4167], ["Ga", 0.3333, 1.0, 0.4167], ["Ga", 0.1667, 0.1667, 0.4167], ["Ga", 0.3333, 0.5, 0.4167], ["Ga", 0.5, 0.8333, 0.4167], ["Ga", 0.5, 0.3333, 0.4167], ["Ga", 0.6667, 0.6667, 0.4167], ["Ga", 0.8333, 1.0, 0.4167], ["Ga", 0.6667, 0.1667, 0.4167], ["Ga", 0.8333, 0.5, 0.4167], ["Ga", 0.0, 0.8333, 0.4167], ["Ga", 1.0, 0.3333, 0.4167], ["N", 0.0, 0.5, 0.4036], ["N", 0.1667, 0.8333, 0.4036], ["N", 0.0, 0.0, 0.4036], ["N", 0.1667, 0.3333, 0.4036], ["N", 0.3333, 0.6667, 0.4036], ["N", 0.3333, 0.1667, 0.4036], ["N", 0.5, 0.5, 0.4036], ["N", 0.6667, 0.8333, 0.4036], ["N", 0.5, 0.0, 0.4036], ["N", 0.6667, 0.3333, 0.4036], ["N", 0.8333, 0.6667, 0.4036], ["N", 0.8333, 0.1667, 0.4036], ["Ga", 0.0, 0.5, 0.3633], ["Ga", 0.1667, 0.8333, 0.3633], ["Ga", 0.0, 0.0, 0.3633], ["Ga", 0.1667, 0.3333, 0.3633], ["Ga", 0.3333, 0.6667, 0.3633], ["Ga", 0.3333, 0.1667, 0.3633], ["Ga", 0.5, 0.5, 0.3633], ["Ga", 0.6667, 0.8333, 0.3633], ["Ga", 0.5, 0.0, 0.3633], ["Ga", 0.6667, 0.3333, 0.3633], ["Ga", 0.8333, 0.6667, 0.3633], ["Ga", 0.8333, 0.1667, 0.3633], ["N", 0.1667, 0.6667, 0.3502], ["N", 0.3333, 1.0, 0.3502], ["N", 0.1667, 0.1667, 0.3502], ["N", 0.3333, 0.5, 0.3502], ["N", 0.5, 0.8333, 0.3502], ["N", 0.5, 0.3333, 0.3502], ["N", 0.6667, 0.6667, 0.3502], ["N", 0.8333, 1.0, 0.3502], ["N", 0.6667, 0.1667, 0.3502], ["N", 0.8333, 0.5, 0.3502], ["N", 0.0, 0.8333, 0.3502], ["N", 1.0, 0.3333, 0.3502], ["H", 0.3333, 1.0, 0.3292], ["H", 0.1667, 0.1667, 0.3292], ["H", 0.3333, 0.5, 0.3292], ["H", 0.5, 0.8333, 0.3292], ["H", 0.6667, 0.6667, 0.3292], ["H", 0.6667, 0.1667, 0.3292], ["H", 0.8333, 0.5, 0.3292], ["H", 0.0, 0.8333, 0.3292], ["H", 1.0, 0.3333, 0.3292], ["Ga", 0.9946, 0.4935, 0.9999], ["Ga", 0.1836, 0.8307, 0.9999], ["Ga", 0.0082, 0.9951, 0.9997], ["Ga", 0.1648, 0.3379, 0.9988], ["Ga", 0.3339, 0.6894, 0.0], ["Ga", 0.3325, 0.1708, 0.0037], ["Ga", 0.5018, 0.5065, 0.0011], ["Ga", 0.6631, 0.8292, 0.0025], ["Ga", 0.4819, 0.9828, 0.9994], ["Ga", 0.6685, 0.3283, 0.9985], ["Ga", 0.8381, 0.668, 0.0011], ["Ga", 0.8293, 0.1601, 0.9964], ["N", 0.157, 0.6558, 0.015], ["N", 0.3328, 0.0082, 0.0152], ["N", 0.1638, 0.1702, 0.0131], ["N", 0.3334, 0.5091, 0.0112], ["N", 0.5048, 0.835, 0.0162], ["N", 0.5031, 0.3385, 0.0119], ["N", 0.67, 0.6663, 0.0138], ["N", 0.8375, 0.9956, 0.0106], ["N", 0.6593, 0.1542, 0.0118], ["N", 0.8302, 0.4986, 0.0133], ["N", 0.0106, 0.8318, 0.0128], ["N", 0.9948, 0.3249, 0.0131], ["Ga", 0.1649, 0.6647, 0.054], ["Ga", 0.3336, 0.0004, 0.0544], ["Ga", 0.1653, 0.1674, 0.0535], ["Ga", 0.3323, 0.5018, 0.0525], ["Ga", 0.5, 0.8339, 0.0548], ["Ga", 0.502, 0.3345, 0.0532], ["Ga", 0.6673, 0.6666, 0.0539], ["Ga", 0.8343, 0.001, 0.0524], ["Ga", 0.6654, 0.1637, 0.0521], ["Ga", 0.8334, 0.4998, 0.0531], ["Ga", 0.0023, 0.8331, 0.0531], ["Ga", 0.9991, 0.332, 0.0528], ["N", 0.0, 0.5, 0.0666], ["N", 0.1667, 0.8333, 0.0666], ["N", 0.0, 0.0, 0.0666], ["N", 0.1667, 0.3333, 0.0666], ["N", 0.3333, 0.6667, 0.0666], ["N", 0.3333, 0.1667, 0.0666], ["N", 0.5, 0.5, 0.0666], ["N", 0.6667, 0.8333, 0.0666], ["N", 0.5, 0.0, 0.0666], ["N", 0.6667, 0.3333, 0.0666], ["N", 0.8333, 0.6667, 0.0666], ["N", 0.8333, 0.1667, 0.0666], ["Ga", 0.0, 0.5, 0.1068], ["Ga", 0.1667, 0.8333, 0.1068], ["Ga", 0.0, 0.0, 0.1068], ["Ga", 0.1667, 0.3333, 0.1068], ["Ga", 0.3333, 0.6667, 0.1068], ["Ga", 0.3333, 0.1667, 0.1068], ["Ga", 0.5, 0.5, 0.1068], ["Ga", 0.6667, 0.8333, 0.1068], ["Ga", 0.5, 0.0, 0.1068], ["Ga", 0.6667, 0.3333, 0.1068], ["Ga", 0.8333, 0.6667, 0.1068], ["Ga", 0.8333, 0.1667, 0.1068], ["N", 0.1667, 0.6667, 0.12], ["N", 0.3333, 1.0, 0.12], ["N", 0.1667, 0.1667, 0.12], ["N", 0.3333, 0.5, 0.12], ["N", 0.5, 0.8333, 0.12], ["N", 0.5, 0.3333, 0.12], ["N", 0.6667, 0.6667, 0.12], ["N", 0.8333, 1.0, 0.12], ["N", 0.6667, 0.1667, 0.12], ["N", 0.8333, 0.5, 0.12], ["N", 0.0, 0.8333, 0.12], ["N", 1.0, 0.3333, 0.12], ["Ga", 0.1667, 0.6667, 0.1602], ["Ga", 0.3333, 1.0, 0.1602], ["Ga", 0.1667, 0.1667, 0.1602], ["Ga", 0.3333, 0.5, 0.1602], ["Ga", 0.5, 0.8333, 0.1602], ["Ga", 0.5, 0.3333, 0.1602], ["Ga", 0.6667, 0.6667, 0.1602], ["Ga", 0.8333, 1.0, 0.1602], ["Ga", 0.6667, 0.1667, 0.1602], ["Ga", 0.8333, 0.5, 0.1602], ["Ga", 0.0, 0.8333, 0.1602], ["Ga", 1.0, 0.3333, 0.1602], ["N", 0.0, 0.5, 0.1734], ["N", 0.1667, 0.8333, 0.1734], ["N", 0.0, 0.0, 0.1734], ["N", 0.1667, 0.3333, 0.1734], ["N", 0.3333, 0.6667, 0.1734], ["N", 0.3333, 0.1667, 0.1734], ["N", 0.5, 0.5, 0.1734], ["N", 0.6667, 0.8333, 0.1734], ["N", 0.5, 0.0, 0.1734], ["N", 0.6667, 0.3333, 0.1734], ["N", 0.8333, 0.6667, 0.1734], ["N", 0.8333, 0.1667, 0.1734], ["Ga", 0.0, 0.5, 0.2136], ["Ga", 0.1667, 0.8333, 0.2136], ["Ga", 0.0, 0.0, 0.2136], ["Ga", 0.1667, 0.3333, 0.2136], ["Ga", 0.3333, 0.6667, 0.2136], ["Ga", 0.3333, 0.1667, 0.2136], ["Ga", 0.5, 0.5, 0.2136], ["Ga", 0.6667, 0.8333, 0.2136], ["Ga", 0.5, 0.0, 0.2136], ["Ga", 0.6667, 0.3333, 0.2136], ["Ga", 0.8333, 0.6667, 0.2136], ["Ga", 0.8333, 0.1667, 0.2136], ["N", 0.1667, 0.6667, 0.2268], ["N", 0.3333, 1.0, 0.2268], ["N", 0.1667, 0.1667, 0.2268], ["N", 0.3333, 0.5, 0.2268], ["N", 0.5, 0.8333, 0.2268], ["N", 0.5, 0.3333, 0.2268], ["N", 0.6667, 0.6667, 0.2268], ["N", 0.8333, 1.0, 0.2268], ["N", 0.6667, 0.1667, 0.2268], ["N", 0.8333, 0.5, 0.2268], ["N", 0.0, 0.8333, 0.2268], ["N", 1.0, 0.3333, 0.2268], ["H", 0.3333, 1.0, 0.2478], ["H", 0.1667, 0.1667, 0.2478], ["H", 0.3333, 0.5, 0.2478], ["H", 0.5, 0.8333, 0.2478], ["H", 0.6667, 0.6667, 0.2478], ["H", 0.6667, 0.1667, 0.2478], ["H", 0.8333, 0.5, 0.2478], ["H", 0.0, 0.8333, 0.2478], ["H", 1.0, 0.3333, 0.2478], ["P", 0.9559, 0.3457, 0.8974], ["N", 0.8278, 0.3357, 0.9164], ["O", 0.1809, 0.3438, 0.9598], ["O", 0.9646, 0.9715, 0.6147], ["P", 0.8306, 0.568, 0.7088], ["P", 0.2993, 0.05, 0.6365], ["O", 0.5986, 0.7026, 0.92], ["O", 0.6711, 0.5046, 0.7207], ["Mg", 0.5101, 0.6302, 0.8232], ["O", 0.9016, 0.8252, 0.917], ["Mg", 0.7702, 0.5618, 0.811], ["O", 0.1017, 0.5777, 0.8037], ["Mg", 0.744, 0.7606, 0.8899], ["O", 0.7126, 0.9462, 0.8872], ["O", 0.4466, 0.7716, 0.6476], ["O", 0.1807, 0.8094, 0.8281], ["O", 0.0903, 0.4991, 0.7022], ["N", 0.7754, 0.9087, 0.7141], ["O", 0.8848, 0.8096, 0.6559], ["N", 0.3309, 0.8351, 0.9749], ["Mg", 0.7878, 0.5426, 0.6442], ["P", 0.201, 0.0758, 0.9444], ["Mg", 0.0471, 0.8765, 0.6804], ["Mg", 0.1632, 0.4987, 0.9434], ["P", 0.4208, 0.8703, 0.6299], ["O", 0.905, 0.5564, 0.7334], ["O", 0.4746, 0.2026, 0.6822], ["N", 0.8437, 0.1784, 0.9564], ["O", 0.2662, 0.0055, 0.9282], ["O", 0.9741, 0.7108, 0.7955], ["O", 0.3119, 0.1815, 0.9646], ["N", 0.7016, 0.3207, 0.9615], ["N", 0.8436, 0.5106, 0.681], ["N", 0.294, 0.1894, 0.718], ["N", 0.6621, 0.3927, 0.6154], ["P", 0.3359, 0.1981, 0.6856], ["N", 0.3666, 0.9926, 0.7265], ["O", 0.4616, 0.4292, 0.8195], ["Mg", 0.7923, 0.4646, 0.8671], ["O", 0.5914, 0.7925, 0.9662], ["P", 0.3104, 0.0894, 0.7381], ["O", 0.866, 0.7348, 0.707], ["N", 0.2147, 0.9882, 0.6089], ["N", 0.5492, 0.7268, 0.8611], ["O", 0.4122, 0.1725, 0.8236], ["O", 0.8423, 0.0435, 0.666], ["Mg", 0.3137, 0.143, 0.8943], ["O", 0.5583, 0.6873, 0.6917], ["N", 0.609, 0.954, 0.6929], ["O", 0.3364, 0.3338, 0.6769], ["O", 0.3685, 0.6294, 0.9389], ["P", 0.8279, 0.8527, 0.8301], ["O", 0.3738, 0.8253, 0.9015], ["O", 0.9994, 0.4606, 0.6126], ["N", 0.0494, 0.9783, 0.959], ["O", 0.8659, 0.1951, 0.6133], ["O", 0.3086, 0.5113, 0.7185], ["P", 0.4886, 0.3225, 0.833], ["O", 0.9097, 0.3534, 0.868], ["O", 0.9186, 0.2074, 0.8145], ["P", 0.8539, 0.8269, 0.6261], ["N", 0.7321, 0.7207, 0.7521], ["Mg", 0.3612, 0.9804, 0.8347], ["O", 0.8748, 0.8227, 0.8571], ["N", 0.526, 0.9622, 0.8572], ["O", 0.5589, 0.0744, 0.9072], ["P", 0.5274, 0.3894, 0.6275], ["O", 0.1339, 0.8214, 0.7073], ["P", 0.521, 0.6682, 0.9469], ["Mg", 0.6098, 0.2574, 0.9257], ["Mg", 0.4638, 0.0177, 0.6877], ["O", 0.259, 0.081, 0.7666], ["Mg", 0.2851, 0.6812, 0.7797], ["O", 0.9957, 0.3301, 0.6554], ["N", 0.9885, 0.4676, 0.9617], ["O", 0.2876, 0.7274, 0.718], ["Mg", 0.9176, 0.3727, 0.688], ["P", 0.6474, 0.5491, 0.7521], ["N", 0.5573, 0.9864, 0.6143], ["P", 0.8443, 0.8261, 0.7308], ["P", 0.5963, 0.8182, 0.7092], ["N", 0.9388, 0.9691, 0.8086], ["O", 0.864, 0.6997, 0.6129], ["O", 0.4304, 0.31, 0.8648], ["O", 0.9849, 0.9269, 0.7424], ["P", 0.7815, 0.0429, 0.694], ["O", 0.6478, 0.382, 0.836], ["O", 0.7544, 0.0125, 0.7823], ["P", 0.8465, 0.3343, 0.9513], ["Mg", 0.022, 0.1845, 0.9395], ["Mg", 0.0208, 0.6002, 0.7643], ["O", 0.1295, 0.3225, 0.6152], ["O", 0.3991, 0.472, 0.8963], ["P", 0.9955, 0.3308, 0.6249], ["Mg", 0.3538, 0.362, 0.9394], ["Mg", 0.4258, 0.6648, 0.895], ["O", 0.5823, 0.4891, 0.6533], ["N", 0.7022, 0.8097, 0.6201], ["Mg", 0.968, 0.395, 0.8286], ["O", 0.5039, 0.5318, 0.961], ["Mg", 0.2644, 0.8303, 0.936], ["Mg", 0.2148, 0.2528, 0.6434], ["O", 0.06, 0.7571, 0.9432], ["O", 0.304, 0.7726, 0.6083], ["P", 0.205, 0.5562, 0.7226], ["N", 0.4753, 0.3106, 0.9146], ["O", 0.5278, 0.7903, 0.7367], ["N", 0.3605, 0.9539, 0.6495], ["N", 0.2152, 0.0739, 0.6645], ["Mg", 0.7484, 0.0888, 0.9148], ["O", 0.1824, 0.1671, 0.922], ["O", 0.7019, 0.4923, 0.774], ["O", 0.654, 0.5251, 0.8837], ["N", 0.744, 0.9454, 0.8342], ["O", 0.1013, 0.4666, 0.9048], ["P", 0.2319, 0.826, 0.7299], ["Mg", 0.5502, 0.6672, 0.6489], ["N", 0.3832, 0.2282, 0.6252], ["P", 0.9565, 0.8089, 0.9442], ["O", 0.1545, 0.5349, 0.7526], ["Mg", 0.07, 0.908, 0.7777], ["P", 0.8463, 0.0528, 0.8075], ["O", 0.4932, 0.489, 0.7506], ["Mg", 0.7319, 0.0082, 0.6326], ["O", 0.4557, 0.7169, 0.7957], ["N", 0.9287, 0.5661, 0.8379], ["O", 0.3506, 0.0126, 0.8756], ["P", 0.0506, 0.674, 0.8191], ["P", 0.4549, 0.9675, 0.8859], ["P", 0.6265, 0.8913, 0.8598], ["Mg", 0.4518, 0.4792, 0.7095], ["O", 0.9548, 0.2062, 0.9027], ["O", 0.4633, 0.4744, 0.6123], ["O", 0.84, 0.1859, 0.7062], ["O", 0.8366, 0.7239, 0.9645], ["N", 0.1871, 0.7948, 0.7606], ["Mg", 0.6166, 0.8152, 0.7724], ["O", 0.7222, 0.7111, 0.8161], ["P", 0.5016, 0.4182, 0.8913]]}, "definitions": "The barrier for holes is the channel's valence edge less the insulator's, and that for electrons is the insulator's conduction edge less the channel's. By our own rule, the glass's valence edge passes over one filled level for every 20 anions, which in oxides usually puts it 0.2 to 0.7 eV under the highest, and with nitrogen can put it further. Its conduction edge passes over up to as many empty levels that are spread over fewer than ten atoms.", "run_times": ["r²SCAN and HSE06 on the channel's crystal (4 atoms): 11 s on 16 vCPUs (Intel Xeon).", "melt, quench and vibrations of the glass with PET-MAD, 6 runs (121 atoms): 2,279 to 2,844 s each on 4 vCPUs (AMD EPYC).", "r²SCAN relaxation of the glass in the DFT code, 5 runs (121 atoms): 239 to 877 s each on 16 vCPUs (Intel Xeon).", "levels of the glass in the DFT code, once with HSE06 and twice with dielectric-dependent PBE0, 5 runs (121 atoms): 383 to 745 s each on 16 vCPUs (Intel Xeon).", "r²SCAN relaxation of the glass in the DFT code, with no result: 961 s on 16 vCPUs (Intel Xeon).", "melt and quench of the insulator on the channel with PET-MAD, 10 runs (307 atoms): 834 to 2,052 s each on 16 vCPUs (AMD EPYC, Intel Xeon).", "r²SCAN relaxation of the stack in the DFT code, 10 runs (397 atoms): 475 to 2,145 s each on 16 vCPUs (Intel Xeon)."]}